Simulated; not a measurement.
{"formula": "K2PtBr6", "space_group": "Fm-3m", "property": "phonon spectrum", "method": {"name": "harmonic phonons by finite displacements in r²SCAN+rVV10", "program": "Our DFT code for the forces and phonopy 4.13 for the interpolation, with our own scripts for the force constants and sums", "known_error": "In our tests of r²SCAN, 11 of 136 crystals with a measured structure had an imaginary mode, and in 7 crystals whose lowest mode was at 20i to 73i cm⁻¹, VASP's lay within 9 cm⁻¹ of it."}, "notes": ["The force constants are from frozen waves at 6 distinct wavevectors, on a superlattice that is at least 20 Å across.", "The LO–TO splitting is from Born charges and ε∞ found by perturbation theory in our DFT code with r²SCAN.", "The optical frequencies at Γ are without the shift of the longitudinal modes.", "The zone's boundary is listed only where a wave doubles the cell.", "The dispersion's lines are in the reciprocal axes of the conventional cell, and run from Γ up to the wave that doubles the primitive cell. A point with * is interpolated, which is least sure for the lowest branches, and can make a real mode imaginary. At ζ = 0 the longitudinal modes have their shift for that direction.", "A negative frequency is an imaginary one.", "The values leave out spin–orbit coupling.", "The remaining notes are on the crystal's structure and ground state.", "In our tests on compounds of Rh, Ir, Pd, Pt or Au with oxygen or a halogen, the gap in r²SCAN+rVV10 was typically 30 to 50% narrower than HSE06's, which may itself be too wide."], "caution": "Some of these results are doubtful; see the notes after them.", "structure": {"cell": {"a": 10.227}, "sites": [["K", "8c", 0.25, 0.25, 0.25], ["Pt", "4a", 0, 0, 0], ["Br", "24e", 0.2422, 0, 0]], "relaxed_in": "r²SCAN+rVV10", "starting_structure": "a measured one from the Crystallography Open Database"}, "values": {"has_imaginary_modes": true, "most_imaginary_frequency_cm-1": -27, "most_imaginary_at": "Γ", "highest_frequency_cm-1": 245, "optical_frequencies_at_gamma_cm-1": [-27, -27, -27, 66, 66, 66, 67, 67, 67, 84, 84, 84, 107, 107, 107, 122, 122, 122, 192, 192, 218, 239, 239, 239], "highest_longitudinal_frequency_at_gamma_cm-1": 244, "frequencies_at_zone_boundary_cm-1": {"X": [-26, 37, 37, 44, 44, 54, 65, 66, 66, 75, 75, 84, 88, 88, 93, 93, 101, 107, 119, 119, 119, 193, 199, 212, 229, 234, 234], "L": [23, 23, 25, 27, 27, 55, 69, 69, 69, 69, 76, 76, 87, 90, 90, 100, 100, 101, 116, 116, 127, 195, 195, 213, 229, 229, 245]}, "dispersion_cm-1": {"(ζ, 0, 0)": {"ζ = 0": [-27, -27, -27, 0, 0, 0, 66, 66, 67, 67, 67, 84, 84, 84, 91, 107, 107, 107, 122, 122, 122, 192, 192, 218, 239, 239, 244], "ζ = 1/2": [-27, 22, 22, 26, 26, 37, 66, 66, 66, 71, 71, 84, 85, 85, 96, 102, 102, 107, 120, 120, 121, 192, 196, 215, 236, 236, 238], "ζ = 1": [-26, 37, 37, 44, 44, 54, 65, 66, 66, 75, 75, 84, 88, 88, 93, 93, 101, 107, 119, 119, 119, 193, 199, 212, 229, 234, 234]}, "(ζ, ζ, 0)": {"ζ = 0": [-27, -27, -27, 0, 0, 0, 66, 66, 67, 67, 67, 84, 84, 84, 91, 107, 107, 107, 122, 122, 122, 192, 192, 218, 239, 239, 244], "ζ = 1/2": [22, 24, 24, 27, 36, 47, 65, 66, 72, 72, 76, 81, 84, 85, 93, 101, 101, 102, 116, 120, 124, 195, 195, 213, 229, 234, 242], "ζ = 1": [-26, 37, 37, 44, 44, 54, 65, 66, 66, 75, 75, 84, 88, 88, 93, 93, 101, 107, 119, 119, 119, 193, 199, 212, 229, 234, 234]}, "(ζ, ζ, ζ)": {"ζ = 0": [-27, -27, -27, 0, 0, 0, 66, 66, 67, 67, 67, 84, 84, 84, 91, 107, 107, 107, 122, 122, 122, 192, 192, 218, 239, 239, 244], "ζ = 1/4*": [-11, -9, -9, 18, 18, 36, 68, 68, 68, 68, 72, 80, 86, 86, 90, 104, 104, 104, 119, 119, 125, 193, 193, 215, 234, 234, 245], "ζ = 1/2": [23, 23, 25, 27, 27, 55, 69, 69, 69, 69, 76, 76, 87, 90, 90, 100, 100, 101, 116, 116, 127, 195, 195, 213, 229, 229, 245]}}, "density_of_states": {"bin_width_cm-1": 20, "percent_of_modes": [2, 13, 5, 19, 18, 14, 4, 0, 0, 7, 4, 9, 2], "percent_imaginary": 2.4}, "mean_frequency_cm-1": null, "zero_point_energy_meV_per_atom": null, "vibrational_entropy_J_per_K_mol_atoms": null, "isochoric_heat_capacity_J_per_K_mol_atoms": null}, "measured": ["The measured highest infrared-active phonon that isn't an LO mode is 251 cm⁻¹, at room temperature, by infrared spectroscopy (Parker et al., Inorganic Chemistry, 2022).", "A measured frequency includes anharmonicity, which a harmonic one leaves out, and a mode that the measurement doesn't see can lie higher.", "Measured: highest zone-centre phonon 251 cm⁻¹ (cubic, powder, infrared and INS)."], "ground_state": {"method": "r²SCAN+rVV10", "program": "our DFT code", "energy_above_hull_meV_per_atom": 0, "magnetic_order": "none"}, "notes_on_the_results": {"notes": ["There are imaginary modes at 3 of the 6 wavevectors that were calculated. The lowest calculated mode is 27i cm⁻¹ at Γ. It has 100% of its kinetic energy on Br. Br moves furthest. So the crystal would distort at 0 K, unless zero-point motion prevents it. Heat can make such a structure stable, which harmonic phonons can't show.", "The sums over the modes don't count as values, since they need every mode to be real. With every imaginary mode, which is 2.4% of all, taken as a real one of the same size, the sums over the zone give a mean frequency of 105 cm⁻¹, a zero-point energy of 19.6 meV per atom, and at 298 K an entropy of 48.0 and a heat capacity of 24.2 J/(K·mol of atoms). The lowest gap in the spectrum runs from 55 to 63 cm⁻¹."]}, "run_times": {"this_property": ["Our DFT code, r²SCAN+rVV10 single point (9 atoms, 128 k-points): 10 s on 4 vCPUs (AMD EPYC).", "Our DFT code, r²SCAN+rVV10 single point, 22 runs: from 10 s (9 atoms, 128 k-points) to 46 s (36 atoms, 32 k-points) on 16 vCPUs (AMD EPYC), summing to 9.6 min.", "Our DFT code, r²SCAN DFPT permittivity and Born charges with their ground state (9 atoms, 5×5×5 k-mesh, further k-points of its own for the field's response): 16 s on 16 vCPUs (AMD EPYC).", "phonopy, phonon spectrum and thermal properties from given force constants (9 atoms): 3 s on 4 vCPUs (AMD EPYC).", "phonopy, phonon density of states from given force constants (9 atoms): 2 s on 4 vCPUs (AMD EPYC).", "phonopy, phonon dispersion from given force constants (9 atoms): 3 s on 4 vCPUs (AMD EPYC).", "Together these used 2.7 vCPU-hours."]}}